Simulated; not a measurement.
{"formula": "Pt2SnS6", "space_group": "C2/m", "property": "electronic permittivity and Born charges", "method": {"name": "HSE06 perturbation theory, with the ions held, on the structure from r²SCAN+rVV10", "program": "dft", "known_error": "In our tests of HSE06 on 19 crystals without moments, the electronic permittivity was typically 2% from the measured one, and at worst 35% too low."}, "notes": ["The indices and the reflectance, at normal incidence, hold well below the gap and above the vibrations, and the polarisability is by Clausius and Mossotti's relation. A single permittivity is a mean over directions, and the single index and the reflectance follow from the mean electronic permittivity. The principal indices are listed lowest first, and the birefringence is their spread.", "Tensors have x along a and y in the plane of a and b, and a Born tensor is that of the atom at its site's listed position, with a row for each direction of the field. An element's sites are numbered in the structure's order.", "The structure's stability wasn't tested in HSE06.", "The values leave out spin–orbit coupling.", "The remaining notes are on the crystal's structure and ground state.", "The gap in r²SCAN+rVV10 is typically 20 to 30% too narrow, by our tests."], "caution": "Some of these results are doubtful; see the notes after them.", "structure": {"cell": {"a": 11.417, "b": 3.579, "c": 9.937, "beta": 113.78}, "sites": [["Pt", "4i", 0.3312, 0, 0.6641], ["Sn", "2a", 0, 0, 0], ["S", "4i", 0.0165, 0, 0.2647], ["S", "4i", 0.3206, 0, 0.42], ["S", "4i", 0.3257, 0, 0.9016]], "relaxed_in": "r²SCAN+rVV10", "starting_structure": "a calculated one from the Alexandria database"}, "values": {"electronic_permittivity": 8.89, "refractive_index": 2.98, "principal_refractive_indices": [2.324, 3.186, 3.335], "birefringence": 1.01, "reflectance_below_the_gap": 0.248, "electronic_polarisability_Å3_per_formula_unit": 32.1, "electronic_permittivity_tensor": [[5.57, 0, 0.87], [0, 11.1, 0], [0.87, 0, 9.99]], "born_charges_e": [{"site": "Pt", "mean": 1.33, "tensor": [[-0.14, 0, 0.24], [0, 2.8, 0], [0.25, 0, 1.32]]}, {"site": "Sn", "mean": 4.23, "tensor": [[2.02, 0, 1.08], [0, 4.69, 0], [1.54, 0, 5.98]]}, {"site": "S1", "mean": -1.21, "tensor": [[-0.26, 0, -0.23], [0, -2.24, 0], [-0.59, 0, -1.14]]}, {"site": "S2", "mean": -0.63, "tensor": [[0.08, 0, -0.11], [0, -1.29, 0], [-0.1, 0, -0.67]]}, {"site": "S3", "mean": -1.6, "tensor": [[-0.7, 0, -0.44], [0, -1.61, 0], [-0.34, 0, -2.51]]}]}, "ground_state": {"method": "r²SCAN+rVV10", "program": "dft", "energy_above_hull_meV_per_atom": 0, "magnetic_order": "none"}, "notes_on_the_results": {"notes": ["Those differ slightly, which adds to the error of any difference between the runs, and can by itself fail a check.", "The field's first k-mesh was too coarse, so HSE06's response is from a finer one.", "Light that passes straight through the layers has indices of 3.186 and 3.335, which differ by 0.149.", "Where the gap without exact exchange is narrow or closed, as it is here, HSE06's electronic permittivity can be far off."]}, "run_times": {"this_property": ["HSE06 single point (9 atoms, 25 k-points): 11 s on 16 vCPUs (AMD EPYC).", "HSE06 DFPT permittivity and Born charges with their ground state (9 atoms, 25 k-points): 7.5 min on 16 vCPUs (AMD EPYC).", "r²SCAN DFPT permittivity and Born charges with their ground state (9 atoms, 25 k-points): 71 s on 4 vCPUs (AMD EPYC).", "r²SCAN DFPT permittivity and Born charges with their ground state (9 atoms, 120 k-points, further k-points of its own for the field's response): 32 s on 16 vCPUs (AMD EPYC).", "HSE06 DFPT permittivity and Born charges with their ground state (9 atoms, 120 k-points, further k-points of its own for the field's response): 1.9 min on 32 vCPUs (AMD EPYC).", "Together these used 3.3 vCPU-hours."]}}